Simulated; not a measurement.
{"formula": "Ti3Zn3N", "space_group": "Fd-3m", "property": "Bader charges", "method": {"name": "r²SCAN, with Bader's analysis of the density", "program": "our DFT code", "known_error": "In our tests on over 100 crystals, our DFT code's and VASP's mean charges of an element differed by 0.01 e in the median, and by about 0.3 e at most, in perchlorates, where our DFT code's match a calculation with all the electrons."}, "notes": ["Sites are numbered by element in the order of the structure's list, and are given only where an element's atoms differ by 0.05 e or more.", "A Bader charge is not an oxidation state: in a salt it's usually smaller, and in an alloy it also counts how the atoms share the space.", "Our own script averages the atoms' charges, and gives any maximum of the density on a bond between two like atoms of a non-metal or metalloid to those atoms.", "Electrons between the atoms, as in an electride, count as an atom's unless the density has a maximum there."], "caution": "The crystal's structure or ground state is in some doubt; see the notes after the results.", "structure": {"origin_choice": 2, "cell": {"a": 11.4}, "sites": [["Ti", "48f", 0.4446, 0.125, 0.125], ["Zn", "16c", 0, 0, 0], ["Zn", "32e", 0.2089, 0.2089, 0.2089], ["N", "16d", 0.5, 0.5, 0.5]], "relaxed_in": "r²SCAN", "starting_structure": "a calculated one from the Materials Project"}, "values": {"mean_charges_e": {"Ti": 1.31, "Zn": -0.67, "N": -1.94}, "charges_of_unlike_sites_e": {"Zn1": -0.51, "Zn2": -0.74}, "mean_basin_volumes_Å3": {"Ti": 10.8, "Zn": 16.1, "N": 11.9}}, "ground_state": {"method": "r²SCAN", "program": "our DFT code", "energy_above_hull_meV_per_atom": 0, "magnetic_order": "antiferromagnetic", "kind_of_order_is_decided_in_this_method": false}, "notes_on_the_results": {"notes": ["The remaining notes are on the crystal's structure and ground state.", "The magnetic order is undecided, since the lowest states are too close to rank with confidence. DFT often gives a metal weak moments that the real one lacks, so this one's may not be real."]}, "run_times": {"this_property": ["Our DFT code, r²SCAN single point with Bader charges (28 atoms, 6×6×6 k-mesh, spin-polarised): 1.7 min on 16 vCPUs (AMD EPYC)."]}}